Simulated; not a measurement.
{"formula": "Mn3CoAs2", "space_group": "P-4m2", "property": "plasma frequency and Fermi velocity", "method": {"name": "r²SCAN", "program": "The DFT code and BoltzTraP2 26.3.1", "known_error": "In our tests on 28 metals, its plasma frequencies missed the measured ones by 13% in the median and were mostly too high, most of all in the magnets Fe and FeSn, at 1.7 and 2.6 times the measured."}, "notes": ["BoltzTraP2 interpolated the bands from 300 irreducible k-points. The sums over the Fermi surface are at 300 K, without spin–orbit coupling. The plasma frequency is Drude's, unscreened. All electrons are taken to have one mean free path λ, which isn't calculated. Correlations that make electrons heavier are left out.", "These are the figures of the magnetic order that is given, and can change much with that order.", "The remaining notes are on the crystal's structure and ground state.", "r²SCAN puts the magnetic metals Cr, Fe and Co too low in energy beside many of their compounds, so one that has been made can seem unstable, most of all where that element is among its competing phases.", "r²SCAN can give a metal moments that are too large, or that the real one lacks, and can choose the wrong order.", "r²SCAN's large moments on Mn made several metals' volumes over 5% too large in our tests."], "values": {"plasma_frequency_eV": 2.2, "rms_fermi_velocity_1e5_m_per_s": 3.08, "resistivity_times_mean_free_path_1e-16_ohm_m2": 32.8, "lowest_plasma_frequency_eV": 0.69, "highest_plasma_frequency_eV": 2.64, "resistivity_times_mean_free_path_along_best_axis_1e-16_ohm_m2": 23.0, "resistivity_times_mean_free_path_along_worst_axis_1e-16_ohm_m2": 222}, "structure": {"cell": {"a": 3.781, "c": 6.252}, "sites": [["Mn", "1a", 0, 0, 0], ["Mn", "2g", 0, 0.5, 0.3294], ["Co", "1b", 0.5, 0.5, 0], ["As", "2g", 0, 0.5, 0.736]], "relaxed_in": "r²SCAN", "starting_structure": "a calculated one from the Alexandria database"}, "ground_state": {"method": "r²SCAN", "program": "dft", "energy_above_hull_meV_per_atom": 16, "magnetic_order": "antiferromagnetic"}, "notes_on_the_results": {"notes": ["The plasma frequency is 2.64 eV in the ab plane and 0.69 along c, with a root mean square of 2.20. On their own k-mesh, these sums have 0.29 states per eV and atom at the Fermi level.", "The resistivity times λ is 23.0 × 10⁻¹⁶ Ω m² in the ab plane and 222 along c, with a harmonic mean of 32.8."]}, "run_times": {"this_property": ["r²SCAN single point with band energies, 5 runs (12 atoms, 486 k-points, spin-polarised): from 19 s (bands at 56 k-points) to 63 s (bands at 320 k-points) on 16 vCPUs, summing to 3.7 min.", "BoltzTraP2, band interpolation and Boltzmann transport, 3 runs (12 atoms, 12 bands): from 4 s (56 irreducible k-points) to 6 s (126 irreducible k-points) on 4 vCPUs (AMD EPYC), summing to 15 s.", "Together these used 61 vCPU-minutes."]}}